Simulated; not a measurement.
{"formula": "PbVO2(SeO3)F", "space_group": "Pbca", "property": "band gap", "method": {"name": "HSE06, without phonons or spin–orbit coupling, but for the values that name the coupling", "program": "dft"}, "notes": ["The change that spin–orbit coupling makes to the gap is from HSE06 made self-consistent with it.", "In our tests on five halides of Tl or Pb, HSE06's gap with the coupling was 0.4 to 1.0 eV narrower than the measured one."], "structure": {"cell": {"a": 8.159, "b": 12.974, "c": 9.848}, "sites": [["Pb", "8c", 0.1463, 0.1744, 0.2387], ["V", "8c", 0.0821, 0.5969, 0.9492], ["Se", "8c", 0.1733, 0.5884, 0.5517], ["O", "8c", 0.0463, 0.016, 0.3732], ["O", "8c", 0.1323, 0.6074, 0.3873], ["O", "8c", 0.139, 0.1515, 0.5669], ["O", "8c", 0.1766, 0.6676, 0.8386], ["O", "8c", 0.2313, 0.0409, 0.055], ["F", "8c", 0.0974, 0.7011, 0.0999]], "relaxed_in": "r²SCAN", "starting_structure": "a measured one from the Crystallography Open Database"}, "values": {"band_gap_eV": 4.05, "gap_type": "direct", "valence_top_at": "Γ", "conduction_bottom_at": "Γ", "least_direct_gap_eV": 4.05, "band_gap_with_spin_orbit_eV": 4.0, "least_direct_gap_with_spin_orbit_eV": 4.0}, "measured": ["Measured on PbVO2(SeO3)F (orthorhombic): band gap 2.69 eV."], "ground_state": {"method": "r²SCAN", "program": "dft", "energy_above_hull_meV_per_atom": 0, "band_gap_eV": 3.01, "band_gap_with_spin_orbit_eV": 2.98, "magnetic_order": "none"}, "notes_on_the_results": {"on_the_method": {"known_error": "In our tests on 35 oxides of early transition metals to which it gave over 4 eV, HSE06's gap was always wider than the measured one, mostly an edge of absorption, by 1.0 eV on average."}}, "run_times": {"this_property": ["HSE06 single point with band energies (72 atoms, 4 k-points, bands at 7 k-points): 77 s on 32 vCPUs (AMD EPYC).", "HSE06 single point (72 atoms, 4 k-points): 45 s on 32 vCPUs (Intel Xeon).", "HSE06+SOC single point (72 atoms, 4 k-points): 6.0 min on 32 vCPUs (Intel Xeon).", "Together these used 4.3 vCPU-hours."]}}